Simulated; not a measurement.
{"formula": "BaMoO4", "space_group": "I4_1/a", "property": "relaxed structure and ground state", "method": {"name": "rev-vdW-DF2", "program": "VASP 6.6.1", "in_general": "The crystal is relaxed with density functional theory in VASP, a plane-wave PAW code, using rev-vdW-DF2, a nonlocal van der Waals functional, with spin. DFT starts from a learned potential's guess (PET-MAD or PET-OMat) where that lies near the starting structure, and from the starting structure too where the guess goes far. A few collinear magnetic orders are tried wherever a moment survives, and the relaxation keeps the starting symmetry unless such an order lowers it. All this is at 0 K, for perfectly ordered crystals, without zero-point energy, spin–orbit coupling or a Hubbard U. VASP gives the energies, forces and stresses, and our own optimiser moves the atoms and the cell, with the stress corrected for the finite cutoff."}, "structure": {"origin_choice": 2, "cell": {"a": 5.605, "c": 12.764}, "sites": [["Ba", "4a", 0, 0.25, 0.125], ["Mo", "4b", 0, 0.25, 0.625], ["O", "16f", 0.122, 0.016, 0.7029]], "relaxed_in": "rev-vdW-DF2", "starting_structure": "a measured one from the Crystallography Open Database", "before_relaxation": {"space_group": "I4_1/a", "origin_choice": 2, "cell": {"a": 5.585, "c": 12.829}, "sites": [["Ba", "4a", 0, 0.25, 0.125], ["Mo", "4b", 0, 0.25, 0.625], ["O", "16f", 0.1146, 0.0217, 0.7]]}}, "values": {"volume_Å3_per_atom": 16.71, "density_g_per_cm3": 4.92, "formation_energy_eV_per_atom": -2.709, "band_gap_eV": 3.99, "least_direct_gap_eV": 3.99, "magnetic_order": "none"}, "measured": ["Measured at 298 K: a = 5.585 Å and c = 12.829 Å (Nogueira et al., Journal of Applied Crystallography, 2013; COD 2300459). The relaxed volume is 0.2% larger. In the measured cell, the relaxed fractional coordinates put every atom within 0.07 Å of its measured place."], "notes_on_the_results": {"notes": ["Relaxed BaMoO₄: space group I4_1/a, 12 atoms in the primitive cell, 16.71 Å³ per atom, 4.92 g/cm³", "Neighbours: Ba has 8 O (4 at 2.74 and 4 at 2.77 Å) [BaO₈ triangular dodecahedron]. Mo has 4 O at 1.78 Å [MoO₄ tetrahedron]. O has 1 Mo at 1.78 Å and 2 Ba at 2.74 and 2.77 Å. The shortest Ba–Mo distance is 3.96 Å.", "Formation energy: −2.709 eV per atom, from bcc Ba (space group Im-3m), bcc Mo (space group Im-3m) and O₂ molecules.", "Magnetism: no moments survive from a start with parallel spins.", "Band gap (rev-vdW-DF2): 3.99 eV, direct, at Γ."]}, "run_times": {"this_calculation": ["VASP, rev-vdW-DF2 single point, 2 runs (12 atoms): 46 s (32 k-points, spin-polarised, light settings) and 61 s (128 k-points) on 16 vCPUs (AMD EPYC).", "The learned potential PET-OMat, finite-difference Hessian to precondition DFT's relaxation (12 atoms): 8 s on 4 vCPUs (AMD EPYC).", "VASP, rev-vdW-DF2 relaxation (12 atoms, 32 k-points, 4 steps): 87 s on 16 vCPUs (AMD EPYC).", "VASP, rev-vdW-DF2 single point with band energies (12 atoms, 4×4×4 k-mesh, bands at 47 k-points): 1.7 min on 16 vCPUs (AMD EPYC).", "Together these used 80 vCPU-minutes."]}}